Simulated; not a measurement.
{"formula": "La5CoSb2", "space_group": "Pbam", "property": "magnetic ground state among collinear orders", "method": {"name": "r²SCAN+rVV10", "program": "dft", "known_error": "On metals of V to Ni other than oxides and halides in our tests, it told rightly whether a magnet has a net moment or is an antiferromagnet in 82 of 96, made strong magnets' net moments 14% too large on average, and gave moments to 13 of 22 that have no magnetic order. Its competing phases and elements may have used any of our builds. Put on one zero, their energies agreed within 0.13 meV per atom in nine of ten, but about one magnetic run in fifty ended in another state."}, "notes": ["The values leave out spin–orbit coupling."], "structure": {"cell": {"a": 8.259, "b": 12.498, "c": 4.728}, "sites": [["La", "2a", 0, 0, 0], ["La", "4g", 0.1096, 0.3143, 0], ["La", "4h", 0.2046, 0.5586, 0.5], ["Co", "2c", 0, 0.5, 0], ["Sb", "4h", 0.0939, 0.8235, 0.5]], "relaxed_in": "r²SCAN+rVV10", "starting_structure": "a calculated one from the Alexandria database"}, "values": {"magnetic_order": "none", "kind_of_order_is_decided_in_this_method": true, "net_moment_μB_per_formula_unit": 0.0}, "ground_state": {"method": "r²SCAN+rVV10", "program": "dft", "energy_above_hull_meV_per_atom": 0}, "notes_on_the_results": {"notes": ["No lower state came from starting with parallel or opposed spins. The first, coarse run had moments, which died in the relaxation."]}}